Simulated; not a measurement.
{"material": "amorphous Nb₄₁Ti₃₈Ta₂₁ oxide", "family": "optical oxide films and glasses", "design": {"base": "Nb", "second": "Ti", "second_percent": 38, "third": "Ta", "third_percent": 21, "fourth": null, "fourth_percent": 0}, "nominal_atomic_percent": {"Nb": 12.39, "O": 69.79, "Ta": 6.34, "Ti": 11.48}, "method": "One cell of this glass, which learned potentials quenched from the melt and DFT then relaxed. One cell's values scatter about the glass's. Springs kept the hot anions from pairing. So fast a quench leaves more disorder than a real glass has, and the composition may really crystallise or unmix. VASP then calculated the cells in r²SCAN+rVV10 at one k-point, without spin. A cell counts as relaxed if no force is over 0.15 eV/Å. A learned potential proposes how the ions follow a strain or a field, and directions in which it slides are pinned. That can leave one cell's modulus a fifth too high. The moduli are Voigt's averages, an upper bound. Neighbours are counted within 1.32 times the cation's usual distance to its three nearest anions, and their means are over the cations. The mean bond length averages each kind of bond's median. The formation energy is from the elements' crystals and molecules, whose runs had their own cutoff and k-meshes, with no correction. The electrons' responses are plain r²SCAN's. The spectrum is of independent electrons on a finer mesh, with the empty bands raised by HSE06's shift. Tauc's line is fitted where α is 30,000 to 200,000 per cm, and no gap is given where it ends well below the cells' lowest transitions. The index is at 633 nm, from ε∞ in a finite field, with that spectrum's dispersion.", "check_against_measurements": {"summary": "Against measurements on dense films and bulk glasses of oxides and oxynitrides, this method's mean error, and its root-mean-square error in a change, were: density 1% low and 5% (45 cases); Young's modulus 18% low and 21% (29 cases); index 1% high and 3% (34 cases); dielectric constant κ 3% low and 37% (76 cases); Tauc gap 13% low and 23% (31 cases, and 1 with no value). Over amorphous materials of all sorts, they were 1% high and 2% for 50 bond lengths, and 1% high and 13% for 53 coordination numbers. No formation energy or thermal conductivity was compared.", "properties": {"density": {"bar": "met", "least_change_taken_as_resolved": "12%"}, "Young's modulus": {"bar": "missed, with an error in a change of 21% (23% among films), against a bar of 11% and 64% for predicting no change", "least_change_taken_as_resolved": "26%"}, "refractive index": {"bar": "missed, with an error in a change of 4.1% among films, against a bar of 3.5% and 19% for predicting no change", "least_change_taken_as_resolved": "7%"}, "dielectric constant κ": {"bar": "missed, with an error in a change of 37% (45% among films), against a bar of 15% and 90% for predicting no change", "least_change_taken_as_resolved": "57%"}, "Tauc gap": {"bar": "missed, with an error in a change of 23%, against a bar of 9% and 39% for predicting no change", "least_change_taken_as_resolved": "26%"}, "mean bond length": {"bar": "missed, with an error in a change of 2.7% among films, against a bar of 2% and 22% for predicting no change", "least_change_taken_as_resolved": "4%"}, "mean coordination number": {"bar": "missed, with an error in a change of 13% (15% among films), against a bar of 10% and 69% for predicting no change", "least_change_taken_as_resolved": "17%"}}}, "atoms_in_the_cell": {"Nb": 12, "O": 67, "Ta": 6, "Ti": 11}, "density_g_per_cm3": 5.118, "youngs_modulus_gpa": 110.117, "mean_coordination": 5.655, "mean_bond_length_angstrom": 1.96, "formation_energy_ev_per_atom": -3.043, "static_dielectric_constant": 27.712, "refractive_index": 2.294, "tauc_gap_ev": 4.122, "bulk_modulus_gpa": 101.64, "shear_modulus_gpa": 41.729, "electronic_dielectric_constant": 4.976, "hse06_gap_between_levels_at_gamma_ev": 4.104, "failures": [], "structure_from_the_learned_potential": {"cubic_cell_side_angstrom": 10.745, "positions_angstrom": {"Nb": [[6.044, 4.265, 9.849], [8.757, 0.652, 3.418], [1.441, 0.836, 9.615], [6.793, 6.312, 7.426], [7.223, 0.997, 8.331], [6.732, 6.159, 1.621], [0.397, 9.245, 1.318], [2.732, 2.605, 5.847], [10.268, 8.576, 8.666], [3.418, 2.962, 0.682], [8.728, 8.378, 5.525], [5.65, 2.093, 2.8]], "O": [[4.248, 8.804, 8.298], [8.334, 10.511, 1.762], [7.96, 10.724, 9.668], [5.746, 5.796, 5.861], [6.141, 3.82, 3.736], [7.615, 7.696, 1.397], [3.705, 3.859, 4.933], [0.56, 1.896, 8.112], [0.669, 0.189, 0.563], [9.172, 2.104, 4.674], [6.298, 0.106, 6.94], [9.021, 6.891, 4.388], [1.471, 5.218, 9.565], [0.151, 10.297, 8.931], [5.3, 0.493, 9.206], [6.411, 7.632, 8.566], [6.644, 2.692, 9.091], [10.239, 4.086, 7.132], [8.634, 1.656, 7.365], [5.38, 3.457, 0.896], [1.068, 8.079, 7.614], [8.047, 4.319, 5.538], [3.871, 1.592, 6.913], [6.753, 8.343, 5.684], [3.357, 6.595, 4.561], [1.151, 6.35, 2.639], [2.248, 8.762, 4.987], [0.159, 0.408, 5.968], [0.649, 6.115, 5.688], [4.837, 9.003, 3.519], [2.35, 3.846, 7.527], [7.625, 5.124, 8.673], [4.027, 3.802, 9.755], [5.638, 6.257, 0.032], [5.782, 0.873, 4.164], [8.036, 10.111, 4.562], [5.208, 5.235, 8.334], [7.769, 2.198, 2.668], [3.274, 6.605, 9.959], [9.783, 6.741, 9.133], [5.739, 0.768, 1.406], [4.288, 9.828, 5.936], [10.304, 5.766, 0.852], [9.035, 9.021, 7.375], [10.006, 8.187, 2.411], [10.029, 4.62, 3.994], [8.19, 5.242, 2.6], [1.867, 9.314, 2.671], [9.561, 8.886, 10.604], [9.874, 3.767, 9.722], [7.576, 4.782, 0.323], [1.639, 2.715, 10.159], [2.403, 4.444, 1.259], [3.809, 2.412, 2.521], [2.714, 0.066, 8.596], [3.229, 6.364, 7.201], [10.604, 0.203, 3.154], [5.469, 6.282, 3.0], [2.416, 0.906, 4.72], [8.597, 6.617, 6.727], [0.92, 2.849, 5.496], [3.229, 1.087, 0.239], [10.435, 8.943, 5.026], [6.096, 9.15, 10.712], [3.71, 9.187, 0.139], [3.278, 7.076, 1.66], [1.177, 8.011, 0.204]], "Ta": [[1.101, 10.336, 4.544], [1.973, 7.233, 6.181], [10.028, 6.257, 2.752], [3.307, 8.01, 3.268], [4.708, 7.933, 9.852], [1.803, 6.15, 0.664]], "Ti": [[4.345, 10.617, 7.617], [10.25, 2.033, 6.406], [4.778, 10.692, 0.119], [5.787, 9.838, 5.051], [7.904, 9.479, 0.374], [8.238, 3.738, 3.868], [3.22, 5.133, 8.566], [9.125, 5.309, 10.048], [4.913, 5.217, 4.457], [9.658, 5.23, 5.832], [0.66, 3.683, 8.712]]}}, "structure_relaxed_by_dft": {"cubic_cell_side_angstrom": 10.722, "positions_angstrom": {"Nb": [[6.038, 4.267, 9.808], [8.717, 0.64, 3.435], [1.453, 0.842, 9.621], [6.764, 6.362, 7.39], [7.195, 0.988, 8.301], [6.699, 6.143, 1.618], [0.331, 9.266, 1.348], [2.713, 2.615, 5.835], [10.272, 8.551, 8.68], [3.399, 2.985, 0.678], [8.736, 8.344, 5.557], [5.647, 2.083, 2.768]], "O": [[4.208, 8.772, 8.237], [8.327, 10.473, 1.765], [7.916, 10.682, 9.639], [5.752, 5.748, 5.835], [6.135, 3.825, 3.677], [7.581, 7.679, 1.363], [3.695, 3.845, 4.894], [0.567, 1.887, 8.105], [0.664, 0.227, 0.601], [9.146, 2.063, 4.674], [6.296, 0.073, 6.906], [9.047, 6.825, 4.445], [1.443, 5.219, 9.529], [0.172, 10.272, 8.941], [5.272, 0.516, 9.162], [6.411, 7.656, 8.578], [6.633, 2.699, 9.045], [10.2, 4.059, 7.142], [8.617, 1.631, 7.345], [5.366, 3.45, 0.889], [1.067, 8.047, 7.609], [8.024, 4.301, 5.512], [3.871, 1.586, 6.86], [6.745, 8.261, 5.745], [3.354, 6.567, 4.551], [1.175, 6.362, 2.659], [2.281, 8.738, 4.961], [0.199, 0.387, 5.971], [0.666, 6.062, 5.683], [4.865, 8.983, 3.494], [2.338, 3.839, 7.516], [7.595, 5.162, 8.681], [4.031, 3.794, 9.706], [5.616, 6.248, 0.026], [5.852, 0.858, 4.131], [8.017, 10.022, 4.556], [5.197, 5.285, 8.309], [7.783, 2.193, 2.639], [3.234, 6.6, 9.922], [9.759, 6.745, 9.164], [5.738, 0.763, 1.377], [4.294, 9.814, 5.885], [10.309, 5.755, 0.867], [9.024, 9.002, 7.387], [9.945, 8.166, 2.446], [10.013, 4.569, 3.974], [8.172, 5.276, 2.615], [1.859, 9.275, 2.657], [9.534, 8.898, 10.612], [9.838, 3.762, 9.725], [7.547, 4.745, 0.356], [1.637, 2.731, 10.141], [2.403, 4.46, 1.255], [3.804, 2.394, 2.512], [2.712, 0.082, 8.563], [3.235, 6.354, 7.171], [10.562, 0.166, 3.146], [5.407, 6.302, 2.977], [2.402, 0.925, 4.681], [8.609, 6.588, 6.76], [0.9, 2.849, 5.485], [3.203, 1.098, 0.238], [10.451, 8.901, 5.058], [6.041, 9.131, 10.694], [3.663, 9.185, 0.099], [3.266, 7.079, 1.614], [1.139, 8.022, 0.226]], "Ta": [[1.126, 10.298, 4.516], [1.97, 7.215, 6.157], [10.03, 6.247, 2.769], [3.324, 7.982, 3.246], [4.683, 7.923, 9.806], [1.775, 6.171, 0.642]], "Ti": [[4.33, 10.596, 7.572], [10.243, 1.994, 6.419], [4.75, 10.678, 0.094], [5.814, 9.787, 5.04], [7.856, 9.459, 0.376], [8.233, 3.734, 3.839], [3.213, 5.136, 8.542], [9.083, 5.298, 10.051], [4.896, 5.203, 4.43], [9.633, 5.207, 5.823], [0.642, 3.691, 8.69]]}}, "run_times": ["melt and quench on the learned potential PET-MAD-S 1.6 (with VASP's single points, to correct its pressure), 6 runs (96 to 103 atoms): 7,765 to 8,963 s each on 4 vCPUs (AMD EPYC).", "r²SCAN+rVV10 relaxation in VASP, 6 runs (96 to 103 atoms): 558 to 3,158 s each on 16 vCPUs (AMD EPYC, Intel Xeon).", "r²SCAN response to a field in VASP, 4 runs (96 to 103 atoms): 1,750 to 3,308 s each on 16 vCPUs (AMD EPYC, Intel Xeon).", "r²SCAN+rVV10 force constants in VASP, 4 runs (96 to 103 atoms): 674 to 1,172 s each on 16 vCPUs (AMD EPYC).", "r²SCAN+rVV10 elastic constants in VASP, 6 runs (96 to 103 atoms): 904 to 1,468 s each on 16 vCPUs (AMD EPYC, Intel Xeon).", "HSE06 levels in VASP, 4 runs (96 to 103 atoms): 231 to 361 s each on 16 vCPUs (AMD EPYC, Intel Xeon).", "r²SCAN optical spectrum in VASP, 4 runs (96 to 103 atoms): 672 to 1,043 s each on 16 vCPUs (AMD EPYC, Intel Xeon)."]}